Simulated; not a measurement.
{"title": "H* + H* → H₂(g), at two top atoms that face each other across a trough (Ge–H and Ge–H) on H-covered Ge(110)", "sort": "recombinative desorption", "process": "epitaxy on Ge from the vapour, or its doping, pretreatment or contamination", "equation": "H* + H* → H₂(g)", "surface": "H-covered Ge(110): unreconstructed. Each dangling bond bears H. The site is two top atoms that face each other across a trough (Ge and Ge), which each bear H. In the equation, * marks a group on the surface.", "series": [{"series": "recombinative desorption, as the crystal changes (reaction: H* + H* → H₂(g); face: (110); cover of the other sites: H; site: two top atoms that face each other across a trough)", "what_changes": "the crystal", "here": "Ge, at two top atoms that face each other across a trough (Ge–H and Ge–H)"}, {"series": "recombinative desorption, as the site changes (reaction: H* + H* → H₂(g); crystal: Ge; face: (110); cover of the other sites: H)", "what_changes": "the site", "here": "at two top atoms that face each other across a trough (Ge–H and Ge–H)"}, {"series": "recombinative desorption, as the reaction changes (crystal: Ge; face: (110); cover of the other sites: H; site: two top atoms that face each other across a trough)", "what_changes": "the reaction", "here": "H* + H* → H₂(g), at two top atoms that face each other across a trough (Ge–H and Ge–H)"}, {"series": "recombinative desorption, as the site's atoms change (reaction: H* + H* → H₂(g); crystal: Ge; face: (110); cover of the other sites: H; site: two top atoms that face each other across a trough)", "what_changes": "the site's atoms", "here": "at two top atoms that face each other across a trough (Ge–H and Ge–H)"}], "method": {"slab": "The slab has 5 atomic layers, and was built at the bulk's r²SCAN+rVV10 lattice constants. Its lowest layer is held, as is the underside's ending of H. The top's reconstruction and cover were chosen, and weren't tested against others. For this record DFT relaxed all but the 24 held atoms of the slab's 84 (Ge₆₀H₂₄), in a periodic cell of 12.00 by 11.31 Å at 90° (1.36 nm²) that is 25 Å high.", "dft": "Plane-wave PAW DFT in our DFT code, with a cutoff of 510 eV (around which the plane waves fade out), a 2×2 mesh of k-points shifted from Γ by 0.5 and 0.5 of a step, Gaussian smearing of 0.02 eV and a dipole correction. Each gas is one molecule in a box, at the same cutoff. Structures were converged on r²SCAN+rVV10's own forces, to 0.03 eV/Å unless a doubt says otherwise, by our optimiser, in which a learned potential only chooses the next point. Each energy is then a single point with a search for lower electronic states, magnetic ones included. The values in HSE06-D3(BJ), rev-vdW-DF2 and RPBE are such single points on r²SCAN+rVV10's structures, and not those methods' own minima or saddles. RPBE has no dispersion term, so can put a state that dispersion binds, as it does a large adsorbed molecule, far too high.", "search": "Paths were searched with the potential PET-MAD (PET-MAD-S 1.6, learned from r²SCAN without spin), with D3(BJ) added. From 1 choice of reacting atoms it relaxed 95 poses with the bonds half made, tried to climb from 1 of them to saddles, and drove the bonds from 10 other starts, and found 11 paths, repeats included. One of the lowest paths was then tried in DFT. Each saddle has a negative curvature in DFT, and was followed down on both sides. A lower path, or another reaction altogether, may exist.", "zero_point_terms": "They are harmonic, from the vibrations of 14 atoms at and around the reacting bonds, with all the others held. Each is for r²SCAN+rVV10's own states, and needn't suit a method whose value is between others."}, "known_errors": ["This sort of step missed our check against measurements. Against 6 measured barriers to the desorption of H₂ from Si, Ge and diamond, and of HCl and HBr from Ge, with zero-point terms added and the lowest of our mechanisms for each, r²SCAN+rVV10 was off by 0.33 eV on average (15% of their mean size), and too high in 4. On the same structures the error was 0.34 eV (15%) in HSE06-D3(BJ), 0.43 eV (19%) in rev-vdW-DF2, 0.49 eV (21%) in RPBE. Of 8 differences over 0.3 eV between those cases, r²SCAN+rVV10 had the right sign in 8, and was off by 0.63 eV (39%) on average. Most of the references rest on desorption peaks with an assumed prefactor, and are uncertain by about 15%. The largest misses, on diamond, are each for one mechanism. ", "In 94 random steps of this kind, a second search with two to four times the tries found a path more than 0.1 eV lower, or one with no barrier, in 6, where barriers averaged 1.0 eV. Six slower ones hadn't ended, and neither search can find a mechanism that wasn't among its routes.", "On our structures, mostly of non-metals, VASP's single points repeated 133 of r²SCAN+rVV10's barriers to 0.008 eV on average (1% of their mean size), and 159 reaction energies to 0.012 eV (1%). A finer k-mesh moved such values by under 0.01 eV on average (under 1%), and by 0.17 eV at most.", "Energies are electronic ones, extrapolated to no smearing, with no zero-point, thermal or entropy terms and no spin–orbit coupling. They hold for this slab and coverage, and the slab's size wasn't varied for this case."], "reacting_bonds": {"site_and_mechanism": "the two groups join and leave", "bonds_to_form": ["H83–H84"], "bonds_to_break": ["Ge8–H83", "Ge10–H84"]}, "outcome": "One saddle was found on the path.", "values": [{"quantity": "barrier", "definition": "The energy of the saddle less that of the surface before the step.", "eV": {"r²SCAN+rVV10": 1.73, "HSE06-D3(BJ)": 1.77, "rev-vdW-DF2": 1.47, "RPBE": 1.5}, "agreement": "The slab's 3 methods with dispersion span 0.30 eV, or 17% of r²SCAN+rVV10's value.", "zero_point_term_to_add_eV": {"r²SCAN+rVV10": -0.08}}, {"quantity": "reverse barrier", "definition": "The energy of the saddle less that of the path's end.", "eV": {"r²SCAN+rVV10": 0.1, "HSE06-D3(BJ)": 0.08, "rev-vdW-DF2": 0.11, "RPBE": 0.23}, "agreement": "The slab's 3 methods with dispersion span 0.03 eV.", "zero_point_term_to_add_eV": {"r²SCAN+rVV10": 0.05}}, {"quantity": "reaction energy", "definition": "The energy of the products apart less that of the surface before the step. It's negative where the step releases energy. The surface after is the lowest of 3 relaxed forms.", "eV": {"r²SCAN+rVV10": 1.65, "HSE06-D3(BJ)": 1.74, "rev-vdW-DF2": 1.4, "RPBE": 1.26}, "agreement": "The slab's 3 methods with dispersion agree on the sign, and span 0.34 eV, or 21% of r²SCAN+rVV10's value. RPBE, without dispersion, has the same sign as r²SCAN+rVV10.", "zero_point_term_to_add_eV": {"r²SCAN+rVV10": -0.14}}, {"quantity": "reaction energy before anything leaves", "definition": "The energy of the path's end less that of the surface before the step.", "eV": {"r²SCAN+rVV10": 1.63, "HSE06-D3(BJ)": 1.69, "rev-vdW-DF2": 1.37, "RPBE": 1.27}, "agreement": "The slab's 3 methods with dispersion agree on the sign, and span 0.32 eV, or 20% of r²SCAN+rVV10's value. RPBE, without dispersion, has the same sign as r²SCAN+rVV10.", "zero_point_term_to_add_eV": {"r²SCAN+rVV10": -0.13}}, {"quantity": "desorption energy of what leaves", "definition": "The energy of the products apart less that of the path's end. It includes the surface's relaxation afterwards, and no barrier to it was searched for.", "eV": {"r²SCAN+rVV10": 0.02, "HSE06-D3(BJ)": 0.05, "rev-vdW-DF2": 0.03, "RPBE": -0.01}, "agreement": "The slab's 3 methods with dispersion agree on the sign, and span 0.03 eV.", "zero_point_term_to_add_eV": {"r²SCAN+rVV10": -0.01}}], "rate_constants": {"about": "log₁₀ of rates in s⁻¹ over one saddle at one site, by harmonic transition-state theory. Each takes its method's energies, and r²SCAN+rVV10's quantum vibrations of the atoms that the zero-point terms cover, with those under 50 cm⁻¹ raised to that. The spread is that of the methods with dispersion. It isn't the whole error, since tunnelling, other paths, anharmonic motion and the other atoms' entropy are left out. None is given where a barrier is too low for the theory, or from a molecule that the method binds by under 3kT. They haven't been checked against measurements, and aren't rates of growth or etching.", "tables": [{"of": "From the surface before the step over the saddle.", "rates": [{"celsius": 300, "log10_per_second": {"r²SCAN+rVV10": -0.5, "HSE06-D3(BJ)": -0.9, "rev-vdW-DF2": 1.7, "RPBE": 1.5}, "spread_in_decades": 2.6}, {"celsius": 400, "log10_per_second": {"r²SCAN+rVV10": 1.8, "HSE06-D3(BJ)": 1.4, "rev-vdW-DF2": 3.7, "RPBE": 3.5}, "spread_in_decades": 2.3}, {"celsius": 500, "log10_per_second": {"r²SCAN+rVV10": 3.5, "HSE06-D3(BJ)": 3.2, "rev-vdW-DF2": 5.1, "RPBE": 5.0}, "spread_in_decades": 1.9}]}]}, "states": {"about": "All of these are r²SCAN+rVV10's, unless a key names another method. An atom's number is its place in the cell, and a bonded neighbour is any atom within about 1.3 times the sum of the covalent radii, which at a saddle can be a mere contact. Energies count from the surface before the step, with any arriving gas far away. An imaginary wavenumber is from DFT's curvature along a direction that the optimiser's model gave, so its size is a lower limit. Stiff vibrations are the harmonic ones above 1300 cm⁻¹, of the atoms around the reacting bonds alone. Bader's charges are left out where their basins were doubtful, and on a slab with covalent bonds between like atoms, where their signs can mislead. Löwdin's are on another scale, and are too positive by the electrons that their orbitals miss, as their mean shows. Atoms' moments are Hirshfeld's. A slab's gap and edges are those of the whole thin slab at its k-points, surface states and underside included, so they aren't the material's own. Those points omit Γ, so they can overstate even the slab's gap, and serve only to compare states. Where a molecule has no bound empty level, its LUMO is a state of its box. The dipole is the whole cell's, and is positive where its positive end is on top.", "in_order": [{"state": "the surface before the step", "is": "a minimum", "energy_eV": 0.0, "lengths_Å": {"H83–H84": 3.19, "Ge8–H83": 1.54, "Ge10–H84": 1.54}, "stiff_vibrations_per_cm": [2035, 2038, 2039, 2041, 2043, 2050], "bonded_neighbours_Å": {"Ge8": "H83 1.54, Ge5 2.43, Ge4 2.43, Ge20 2.44", "Ge10": "H84 1.54, Ge1 2.43, Ge2 2.43, Ge22 2.44", "H83": "Ge8 1.54", "H84": "Ge10 1.54"}, "loewdin_charges_e": {"Ge8": 0.09, "Ge10": 0.09, "H83": -0.02, "H84": -0.02, "mean of all atoms": 0.03}, "gap_eV": {"r²SCAN+rVV10": 2.12, "HSE06-D3(BJ)": 2.48}, "band_edges_from_the_vacuum_eV": {"r²SCAN+rVV10": {"highest_filled": -4.96, "lowest_empty": -2.84}, "HSE06-D3(BJ)": {"highest_filled": -5.13, "lowest_empty": -2.65}}, "dipole_e_Å": 0.01}, {"state": "the path's start", "is": "a minimum", "energy_eV": 0.0, "lengths_Å": {"H83–H84": 3.18, "Ge8–H83": 1.54, "Ge10–H84": 1.54}}, {"state": "the saddle", "is": "a saddle", "energy_eV": 1.73, "lengths_Å": {"H83–H84": 0.77, "Ge8–H83": 2.51, "Ge10–H84": 2.51}, "angles_deg": {"Ge8–H83–H84": 143, "Ge10–H84–H83": 141}, "imaginary_wavenumber_per_cm": 222, "stiff_vibrations_per_cm": [2035, 2038, 2042, 2048, 3783], "bonded_neighbours_Å": {"Ge8": "Ge5 2.43, Ge4 2.43, Ge20 2.44", "Ge10": "Ge1 2.43, Ge2 2.43, Ge22 2.44", "H83": "H84 0.77", "H84": "H83 0.77"}, "loewdin_charges_e": {"Ge8": 0.02, "Ge10": 0.02, "H83": 0.02, "H84": 0.02, "mean of all atoms": 0.03}, "moments_muB": {"cell": 0.0, "Ge8": 0.45, "Ge10": -0.45}, "gap_eV": {"r²SCAN+rVV10": 0.82, "HSE06-D3(BJ)": 1.14}, "dipole_e_Å": -0.03}, {"state": "the path's end", "is": "a minimum", "energy_eV": 1.63, "lengths_Å": {"H83–H84": 0.74, "Ge8–H83": 4.42, "Ge10–H84": 3.69}, "stiff_vibrations_per_cm": [2036, 2037, 2041, 2047, 4410], "bonded_neighbours_Å": {"Ge8": "Ge4 2.43, Ge20 2.44, Ge5 2.44", "Ge10": "Ge2 2.43, Ge22 2.43, Ge1 2.44", "H83": "H84 0.74", "H84": "H83 0.74"}, "loewdin_charges_e": {"Ge8": 0.01, "Ge10": 0.01, "H83": 0.04, "H84": 0.03, "mean of all atoms": 0.03}, "moments_muB": {"cell": 0.0, "Ge8": 0.5, "Ge10": -0.5}, "gap_eV": {"r²SCAN+rVV10": 0.77, "HSE06-D3(BJ)": 1.1}, "dipole_e_Å": -0.05}, {"state": "the surface after the step", "is": "a minimum", "stiff_vibrations_per_cm": [2036, 2037, 2041, 2047], "bonded_neighbours_Å": {"Ge8": "Ge4 2.43, Ge20 2.44, Ge5 2.44", "Ge10": "Ge2 2.43, Ge22 2.44, Ge1 2.44"}, "loewdin_charges_e": {"Ge8": 0.01, "Ge10": 0.01, "mean of all atoms": 0.03}, "moments_muB": {"cell": 0.0, "Ge8": 0.51, "Ge10": -0.51}, "gap_eV": {"r²SCAN+rVV10": 0.79, "HSE06-D3(BJ)": 1.12}, "band_edges_from_the_vacuum_eV": {"r²SCAN+rVV10": {"highest_filled": -4.89, "lowest_empty": -4.1}, "HSE06-D3(BJ)": {"highest_filled": -5.04, "lowest_empty": -3.92}}, "dipole_e_Å": -0.05}, {"state": "the leaving gas", "is": "a molecule of H₂", "lengths_Å": {"H83–H84": 0.74}, "stiff_vibrations_per_cm": [4430], "bonded_neighbours_Å": {"H83": "H84 0.74", "H84": "H83 0.74"}, "loewdin_charges_e": {"H83": 0.04, "H84": 0.04, "mean of all atoms": 0.04}, "homo_lumo_gap_eV": {"r²SCAN+rVV10": 10.91, "HSE06-D3(BJ)": 11.49}}]}, "structures": {"about": "Positions in Å of the reacting groups and the atoms that hold them, with the vacuum along +z. The slab is periodic in its plane, so two bonded atoms may be printed a cell apart. The minima and saddles are r²SCAN+rVV10's.", "the path's start": "Ge1 0.00 11.30 15.19; Ge2 4.00 11.30 15.19; Ge4 2.00 4.26 15.19; Ge5 6.00 4.26 15.19; Ge8 4.00 5.64 15.19; Ge10 2.00 9.91 15.19; Ge20 4.00 7.07 13.22; Ge22 2.00 8.49 13.22; H83 4.00 6.54 16.44; H84 2.00 9.02 16.45", "the saddle": "Ge1 -0.02 11.31 15.20; Ge2 4.00 11.30 15.20; Ge4 2.01 4.26 15.20; Ge5 6.01 4.25 15.20; Ge8 4.01 5.63 15.24; Ge10 1.99 9.94 15.22; Ge20 4.00 7.06 13.26; Ge22 2.00 8.49 13.25; H83 3.18 7.46 16.75; H84 2.78 8.11 16.75", "the path's end": "Ge1 0.01 11.28 15.21; Ge2 3.99 11.28 15.21; Ge4 2.01 4.28 15.21; Ge5 5.98 4.28 15.21; Ge8 3.99 5.69 15.24; Ge10 2.00 9.88 15.22; Ge20 4.00 7.07 13.24; Ge22 2.00 8.48 13.23; H83 3.94 8.62 18.54; H84 3.54 9.24 18.51"}, "run_times": ["relaxations with the learned potential PET-MAD and D3(BJ) (84 atoms): 15 s on 8 vCPUs (Intel Xeon).", "search for the step's paths with the learned potential PET-MAD and D3(BJ) (84 atoms): 564 s on 16 vCPUs (Intel Xeon).", "r²SCAN+rVV10 relaxation in our DFT code, with the learned potential PET-MAD choosing the steps, 4 runs (82 to 84 atoms): 63 to 1,183 s each on 16 vCPUs (AMD EPYC, Intel Xeon).", "r²SCAN+rVV10 single point in our DFT code, with a search for lower electronic states, 8 runs (82 to 84 atoms): 109 to 1,072 s each on 16 vCPUs (AMD EPYC, Intel Xeon, Intel Xeon 6975P-C).", "r²SCAN+rVV10 search for saddles and their ends in our DFT code, with the learned potential PET-MAD choosing the steps (84 atoms): 2,931 s on 16 vCPUs (Intel Xeon).", "r²SCAN+rVV10 relaxation of a molecule in our DFT code, with the learned potential PET-MAD choosing the steps (2 atoms): 59 s on 8 vCPUs (Intel Xeon).", "r²SCAN+rVV10 single point of a molecule in our DFT code, with a search for lower electronic states (2 atoms): 33 s on 8 vCPUs (Intel Xeon).", "rev-vdW-DF2 single point of a molecule in our DFT code, with a search for lower electronic states (2 atoms): 30 s on 8 vCPUs (Intel Xeon).", "RPBE single point of a molecule in our DFT code, with a search for lower electronic states (2 atoms): 21 s on 8 vCPUs (Intel Xeon).", "HSE06-D3(BJ) single point of a molecule in our DFT code, with a search for lower electronic states (2 atoms): 19 s on 8 vCPUs (Intel Xeon).", "rev-vdW-DF2 single point in our DFT code, with a search for lower electronic states (84 atoms): 86 s on 16 vCPUs (AMD EPYC).", "RPBE single point in our DFT code, with a search for lower electronic states (84 atoms): 95 s on 16 vCPUs (Intel Xeon).", "HSE06-D3(BJ) single point in our DFT code, with a search for lower electronic states (84 atoms): 25 s on one H100.", "rev-vdW-DF2 single points on 3 structures in our DFT code, with a search for lower electronic states (84 atoms): 1,224 s on 16 vCPUs (Intel Xeon).", "RPBE single points on 3 structures in our DFT code, with a search for lower electronic states (84 atoms): 1,085 s on 16 vCPUs (Intel Xeon).", "HSE06-D3(BJ) single points on 3 structures in our DFT code, with a search for lower electronic states (84 atoms): 103 s on one H100.", "r²SCAN+rVV10 force constants by finite differences in our DFT code, 4 runs (82 to 84 atoms): 1,943 to 6,062 s each on 16 vCPUs (AMD EPYC, Intel Xeon).", "r²SCAN+rVV10 force constants by finite differences in our DFT code (2 atoms): 67 s on 8 vCPUs (Intel Xeon)."]}